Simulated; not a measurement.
{"formula": "Ba8PdAu4", "space_group": "R-3m", "property": "relaxed structure and formation energy", "method": {"name": "r²SCAN", "program": "dft", "known_error": "On alloys and other crystals with few anions or none in our tests, it missed measured formation enthalpies by 0.05 eV per atom and volumes by 1.5% on average. Its competing phases and elements may have used any of our builds. Put on one zero, their energies agreed within 0.13 meV per atom in nine of ten, but about one magnetic run in fifty ended in another state."}, "notes": ["A learned potential took the relaxation's first steps, and DFT finished it. No distortion of lower symmetry was looked for, except any that an order of spins or orbitals brings, so the crystal may be unstable against one.", "The values with spin–orbit coupling rest on a further run, with no atom moved. All the others leave it out.", "The hull is built from a list of measured and predicted phases of these elements, in the same method. Most of those were relaxed by a learned potential and then loosely by DFT, which in a few left the potential's cell as it was.", "In our tests the cohesive energies of 22 transition metals missed by 0.4 eV per atom on average, and a compound carries its elements' errors in proportion.", "The states at the Fermi level are averaged over about 0.1 eV.", "A label such as Ba1 counts that element's sites, in the structure's order.", "The formation energy is relative to bcc Ba, fcc Pd (ferromagnetic in r²SCAN, unlike the real metal; the moments lower that metal by about 10 meV per Pd atom) and fcc Au.", "Our list of phases has no other structure of this formula, so none was compared."], "values": {"formation_energy_eV_per_atom": -0.589, "energy_above_hull_meV_per_atom": 21, "cohesive_energy_eV_per_atom": 3.21, "band_gap_eV": 0.0, "states_at_fermi_level_per_eV_per_atom": 0.68, "unenhanced_sommerfeld_coefficient_mJ_per_K2_per_mol_of_atoms": 1.6, "density_g_per_cm3": 5.68, "volume_Å3_per_atom": 44.81, "magnetic_order": "none", "formation_energy_with_spin_orbit_eV_per_atom": -0.584, "band_gap_with_spin_orbit_eV": 0.0, "states_at_fermi_level_with_spin_orbit_per_eV_per_atom": 0.69, "dimensions_of_bonding": 3, "is_polar": false, "nearest_neighbours_Å": {"Ba–Au": 3.24, "Ba–Pd": 3.24}, "neighbours": {"Ba1": "3 Au at 3.24 Å", "Ba2": "1 Pd at 3.24 Å and 3 Au (2 at 3.26 and 1 at 3.39 Å)", "Pd": "6 Ba at 3.24 Å [octahedron]", "Au1": "6 Ba at 3.39 Å [octahedron]", "Au2": "6 Ba (2 at 3.24 and 4 at 3.26 Å) [octahedron]"}, "lowest_mixture_of_other_formulas": [{"formula": "Ba3Au2", "space_group": "R-3", "share_of_atoms": 0.769, "formation_energy_eV_per_atom": -0.657, "structure_is_from": "the Materials Project"}, {"formula": "Ba2Pd", "space_group": "R3m", "share_of_atoms": 0.231, "formation_energy_eV_per_atom": -0.452, "structure_is_from": "OQMD"}], "energy_above_that_mixture_meV_per_atom": 21}, "structure": {"cell": {"a": 9.413, "c": 22.772}, "sites": [["Ba", "6c", 0, 0, 0.244], ["Ba", "18h", 0.1604, 0.8396, 0.0843], ["Pd", "3a", 0, 0, 0], ["Au", "3b", 0, 0, 0.5], ["Au", "9d", 0.5, 0, 0.5]], "relaxed_in": "r²SCAN", "before_relaxation": {"source": "a calculated one from the Alexandria database", "space_group": "R-3m", "cell": {"a": 9.502, "c": 22.81}, "sites": [["Ba", "6c", 0, 0, 0.2448], ["Ba", "18h", 0.1605, 0.8395, 0.0841], ["Pd", "3a", 0, 0, 0], ["Au", "3b", 0, 0, 0.5], ["Au", "9d", 0.5, 0, 0.5]]}}, "notes_on_the_results": {"notes": ["The relaxed crystal is itself among the listed phases, one from Alexandria.", "No lower state came from starting with parallel spins."]}, "run_times": {"relaxation_and_ground_state": ["The learned potential PET-MAD, first guess at the structure, which DFT may not use (13 atoms): 9 s on 4 vCPUs (Intel Xeon).", "r²SCAN single point, 4 runs (13 atoms): from 17 s (4×4×4 k-mesh, light settings) to 53 s (4×4×4 k-mesh, spin-polarised, light settings) on 4 vCPUs, summing to 2.3 min.", "r²SCAN relaxation, 3 runs (13 atoms): from 8 s (196 k-points, 2 steps) to 15 s (50 k-points, 6 steps) on 16 vCPUs (AMD EPYC), summing to 34 s.", "r²SCAN single point with band energies (13 atoms, 108 k-points, bands at 60 k-points): 22 s on 16 vCPUs (AMD EPYC).", "r²SCAN single point with density of states (13 atoms, 3×3×3 k-mesh, 6×6×6 k-mesh for the density of states): 12 s on 16 vCPUs (AMD EPYC).", "r²SCAN+SOC single point with density of states (13 atoms, 3×3×3 k-mesh, 6×6×6 k-mesh for the density of states): 33 s on 16 vCPUs (AMD EPYC).", "Together these used 37 vCPU-minutes."]}}